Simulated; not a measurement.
{"formula": "ZnIn2SnP4", "space_group": "I-42m", "property": "spin–orbit splittings at the band edges", "method": {"name": "r²SCAN with spin–orbit coupling", "program": "dft", "known_error": "In our tests on 11 semiconductors with no atom heavier than tellurium, r²SCAN's split-off energies were typically 5% under the measured ones (in Carrier and Wei, arXiv:cond-mat/0403409), while its gaps are usually too narrow, and its spin splittings have had only one test against measurement (Sakano et al., arXiv:1205.3005)."}, "notes": ["The bands, and so the gap, were made self-consistent with spin–orbit coupling, with no atom moved."], "values": {"r²SCAN_gap_without_the_coupling_eV": 1.08, "r²SCAN_gap_with_the_coupling_eV": 1.05, "valence_top_at": "Γ", "conduction_bottom_at": "Γ", "valence_split_off_energy_eV": 0.086, "valence_spin_splitting_meV": 0, "valence_spin_splitting_coefficient_α_eV_Å": "under 0.05", "conduction_spin_splitting_meV": 0, "conduction_spin_splitting_coefficient_α_eV_Å": "under 0.05"}, "structure": {"cell": {"a": 5.775, "c": 11.588}, "sites": [["Zn", "2a", 0, 0, 0], ["In", "4d", 0, 0.5, 0.25], ["Sn", "2b", 0, 0, 0.5], ["P", "8i", 0.2401, 0.2401, 0.1189]], "relaxed_in": "r²SCAN", "starting_structure": "a calculated one, made by putting other elements into a structure from the Materials Project or the Crystallography Open Database and relaxing it with the learned potential PET-OMat"}, "ground_state": {"method": "r²SCAN", "program": "dft", "energy_above_hull_meV_per_atom": 8, "magnetic_order": "none"}, "notes_on_the_results": {"notes": ["Without the coupling, the valence edge at Γ has three levels within 42 meV. With it, the second pair of levels there lies 23 meV lower than the first, and the third 105 meV lower. That fits one threefold level which the crystal field has split, with a split-off energy of 86 meV, though the levels' orbitals weren't examined.", "Without the coupling, the conduction edge isn't a threefold level that lies clear of the other bands, so it gets no split-off energy.", "Spins at the valence edge: the band's two branches lie within 1 meV of each other. Near Γ they have no splitting that is linear in k, or one with a coefficient under 0.05 eV Å.", "Spins at the conduction edge: the band's two branches lie within 1 meV of each other. Near Γ they have no splitting that is linear in k, or one with a coefficient under 0.05 eV Å.", "The remaining notes are on the crystal's structure and ground state.", "At its size, the gap in r²SCAN is typically 20 to 40% too narrow, by our tests, and can be under half the real one."]}, "run_times": {"this_property": ["r²SCAN+SOC single point with band energies (8 atoms, 75 k-points, with a search for the band edges): 36 s on 16 vCPUs (AMD EPYC)."]}}